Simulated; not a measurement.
{"formula": "Ba2Tb2Mn4O11", "space_group": "Ibam", "property": "band gap", "method": {"name": "HSE06, without phonons or spin–orbit coupling", "program": "our DFT code", "known_error": "In our tests on 44 magnetic insulators of 3d metals, HSE06 missed the measured gap, mostly an edge of absorption, by 0.7 eV on average, and was usually too wide."}, "notes": ["Real 4f levels can lie within the gap, and absorb light below it.", "Excitations within a partly filled d shell can absorb light far below this gap.", "Coordinates of k are in the reciprocal axes of the conventional cell.", "The remaining notes are on the crystal's structure and ground state.", "Tb is calculated as trivalent, with its 4f electrons held in the core, so their moment and levels are left out. Its PAW file is pslibrary's, regenerated with an added f projector that was set by agreement with VASP.", "r²SCAN+U can choose the wrong magnetic order, or give one to a crystal that really has none."], "values": {"band_gap_eV": 2.93, "gap_type": "indirect", "valence_top_at": "zone-boundary point k = (0.5, 0, 0.5)", "conduction_bottom_at": "Γ", "least_direct_gap_eV": 3.11, "least_direct_gap_at": "zone-boundary point k = (0.5, 0.5, 0)", "sizes_of_the_largest_moments_within_atomic_spheres_μB": {"Mn": 3.26}}, "structure": {"cell": {"a": 8.189, "b": 15.297, "c": 7.551}, "sites": [["Ba", "8j", 0.2482, 0.2481, 0], ["Tb", "8j", 0.2243, 0.9948, 0], ["Mn", "8g", 0, 0.1248, 0.25], ["Mn", "8g", 0, 0.3881, 0.25], ["O", "4a", 0, 0, 0.25], ["O", "8g", 0, 0.2481, 0.25], ["O", "8j", 0.0276, 0.8837, 0], ["O", "8j", 0.0432, 0.4062, 0], ["O", "16k", 0.2294, 0.4007, 0.2825]], "relaxed_in": "r²SCAN+U (U = 1.7 eV on Mn)", "starting_structure": "a calculated one from the Materials Project"}, "ground_state": {"method": "r²SCAN+U", "program": "our DFT code", "energy_above_hull_meV_per_atom": 3, "band_gap_eV": 1.58, "magnetic_order_without_4f_moments": "antiferromagnetic"}, "notes_on_the_results": {"notes": ["The remaining notes are on the crystal's structure and ground state.", "Tb's filled 4f level can really lie above the anions' bands, and narrow the gap greatly. Tb₂O₃'s measured optical gap is 3.8 eV (quoted by Gillen et al., arXiv:1208.0503), while in our test HSE06 gave 5.1 with Tb's 4f shell frozen."]}, "run_times": {"this_property": ["Our DFT code, HSE06 single point with band energies (38 atoms, 16 k-points, bands at 3 k-points, spin-polarised): 15 min on 16 vCPUs (AMD EPYC)."]}}